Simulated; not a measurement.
{"formula": "FrRb4F5", "space_group": "C2/m", "property": "band gap", "method": {"name": "HSE06, without phonons or spin–orbit coupling, but for the values that name the coupling", "program": "dft"}, "notes": ["The change that spin–orbit coupling makes to the gap is from HSE06 made self-consistent with it.", "Coordinates of k are in the reciprocal axes of the conventional cell.", "The remaining notes are on the crystal's structure and ground state.", "Nearly all the compounds of Fr from which the hull is built are copies of like elements' compounds, so a missing competing phase is likelier than usual."], "values": {"band_gap_eV": 7.15, "gap_type": "indirect", "valence_top_at": "zone-boundary point k = (0.5, 0.5, 0)", "conduction_bottom_at": "Γ", "least_direct_gap_eV": 7.28, "least_direct_gap_at": "Γ", "band_gap_with_spin_orbit_eV": 6.94, "least_direct_gap_with_spin_orbit_eV": 7.09}, "structure": {"cell": {"a": 13.472, "b": 4.064, "c": 9.953, "beta": 119.44}, "sites": [["Fr", "2a", 0, 0, 0], ["Rb", "4i", 0.2006, 0, 0.7938], ["Rb", "4i", 0.4014, 0, 0.5969], ["F", "2c", 0, 0, 0.5], ["F", "4i", 0.2048, 0, 0.3133], ["F", "4i", 0.3904, 0, 0.1096]], "relaxed_in": "r²SCAN", "starting_structure": "a guess, made by putting other elements into another crystal's structure, with its cell estimated from like compounds, by learned potentials and a fit to DFT's volumes"}, "ground_state": {"method": "r²SCAN", "program": "dft", "energy_above_hull_meV_per_atom": 10, "band_gap_eV": 5.98, "band_gap_with_spin_orbit_eV": 5.83, "magnetic_order": "none"}, "notes_on_the_results": {"on_the_method": {"known_error": "In our tests on 19 halides to which it gave over 6 eV, HSE06 was 2 eV narrower than the measured gap on average."}}, "run_times": {"this_property": ["HSE06 single point with band energies (10 atoms, 24 k-points, bands at 1 k-point): 14 s on 16 vCPUs (Intel Xeon).", "HSE06 single point (10 atoms, 24 k-points): 9 s on 16 vCPUs (Intel Xeon).", "HSE06+SOC single point (10 atoms, 24 k-points): 3.2 min on 32 vCPUs (Intel Xeon).", "Together these used 1.8 vCPU-hours."]}}